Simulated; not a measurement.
{"capacitor": "A film of wurtzite Al₀.₆₇Sc₀.₃₃N (0001), 8 cation planes thick, at the polar bulk's lattice, between Mo(110) electrodes, with Y in place of all the outermost cations at the top face", "model": "It's a periodic stack at 0 K, which starts as one domain with abrupt, coherent interfaces, though the search may move their outermost anions. One slab of the electrode joins the film's top to the next image's bottom, which shorts the capacitor. The cell's area is 82.9 Å², each plane has 9 of the film's cations, and the electrodes are strained onto it. The alloy is one ordered arrangement, with the same composition in every layer, and its rarer cations in zigzag chains of neighbours across the film, so its gap can differ from a random alloy's. Unless a change is named, the film starts stoichiometric, in whole bilayers. Polarisation is counted from the flat, layered form's, so it points to the metal-polar face.", "method": "Plane-wave PAW DFT in VASP 6.6.1 at 520 eV, with 3 irreducible k-points, Gaussian smearing of 0.15 eV and no spin. For each face the learned potential PET-MAD proposed structures, from a basin-hopping search of the registry and the outermost atoms' places, at one orientation of the electrode. Where it found several low ones, they were ranked by three DFT steps each, in a film of 6 cation planes whose middle was held as in the bulk. The whole stack's atoms and its third cell vector were then relaxed in r²SCAN+rVV10, with PET-MAD proposing the steps. Every other method is a single point on that structure. A barrier is the distance from the Fermi level to the film's band edge, extrapolated to its outermost cations along the straight line of the electrostatic potential at its middle's atoms, whose slope is the field. In a polar (001) fluorite that line is fitted with a tail from each face, which falls to 31% a plane, so its field is the one that the middle would have without the faces' distortions. r²SCAN+rVV10's edges are those of a crystal that repeats the film's middle, on a Γ-centred mesh and without spin–orbit coupling. Each other method's edges are those, moved by its difference from r²SCAN+rVV10 in the bulk. r²SCAN+rVV10, PBEsol, LDA and RPBE, whose gaps are too small, are each self-consistent in the whole stack, as is TASK, whose gap is wider. The values with HSE06's edges keep r²SCAN+rVV10's potential and Fermi level in the stack. The polarisation is the Berry phase of the crystal that repeats the middle, and the displacement field adds the electrons' response to the film's field, by PBEsol's optical permittivity. A layer's offset is null where it lacks a fifth or more of the bulk's anions. A contact is a pair within 1.2 times the sum of its covalent radii, and isn't a bond where anions lie between two metals.", "known_errors": "These ideal interfaces miss our marks against measured ones, which are rough, oxidised and full of defects. Our 52 barriers with HSE06's edges are a mean of 0.6 eV (28%) off, counting three that we couldn't calculate as wholly wrong, and their changes between electrodes 0.47 eV (94%), with 71% of signs right. In GaN the Fermi level always came out too near the valence band, by up to 1.2 eV. In our own tests, HSE06 in the whole stack differed from its edges alone by a mean of 0.15 eV, and by up to 0.7 (25%). An electrode twice as thick moved two stacks' barriers by up to 0.07 eV (3%), and Quantum ESPRESSO matched VASP's PBEsol barriers to a mean of 0.01 eV (under 1%). The barriers' changes on switching also miss our mark. Eight are a mean of 0.7 eV (130%) from measured ones, which is worse than guessing no change. SrRuO₃'s screening length on BaTiO₃ is 2.1 and 3.4 times two measured ones. An electrode twice as thick moved two stacks' changes by 0.05 eV (14 and 10%). The four built-in voltages that we checked against measurements were a mean of 1.3 V (about 190%) off, and two had the wrong sign. These energies have no measured values to be checked against. Faces of nearly the same energy can have very different barriers, and the search can miss a lower one. Between HfO₂, Hf₀.₅Zr₀.₅O₂ and ZrO₂ on one electrode, beyond the usual shift between those films, 30% of the barriers differed by over 0.25 eV (14% of their mean), and the worst by 2.5 eV, which can reverse the change on switching. So such a difference may come from the face that was found, and not from the film or electrode.", "numerical_checks": {"polarised_upwards": "The relaxation took 8 DFT points, and left a largest force of 0.028 eV/Å. A single point with spin ended with no moment over 0.05 µB. A finer k-mesh moves PBEsol's barriers by up to 0.005 eV (0.2% of its gap), and the voltage across the film from 0.598 to 0.588 V (by 2%).", "polarised_downwards": "The relaxation took 9 DFT points, and left a largest force of 0.023 eV/Å. A single point with spin ended with moments of up to 0.34 µB, on Y, and an energy 0.215 eV a cell lower. A finer k-mesh moves PBEsol's barriers by up to 0.002 eV (0.1% of its gap), and the voltage across the film from -1.760 to -1.762 V (by 0%). Spin moves r²SCAN+rVV10's barriers by up to 0.058 eV (1.8% of its gap), and the voltage across the film from -2.021 to -1.964 V (by 3%)."}, "doubts": ["Some of these results are doubtful; see the notes after them."], "the_film's_bulk": {"lattice": "stress-free", "atoms_in_its_cell": 12, "that_cell's_r²SCAN+rVV10_edges_A": [5.636, 5.657, 4.96], "angles_deg": [90.0, 90.0, 119.9], "gaps_eV": {"r²SCAN+rVV10": 3.28, "PBEsol": 2.8, "LDA": 2.75, "RPBE": 2.94, "TASK": 3.93, "HSE06": 4.2}, "the_polar_phase's_r²SCAN+rVV10_polarisation_across_the_film_uC_per_cm2": 106.3, "its_PBEsol_optical_permittivity": 5.7}, "the_electrodes": {"crystal": "bcc Mo", "face": "Mo(110)", "r²SCAN+rVV10_bulk_a_b_c_A": [3.14, 3.14, 3.14], "principal_strains_to_fit_the_film_percent": [3.6, -4.3], "atomic_planes": 5, "atoms_in_its_first_plane": {"Mo": 12}}, "on_switching": {"about": "Each polarity has its own lowest interfaces, so these include any change in their bonding or registry, which a real electrode may not follow. The effective screening length is ε₀ times the barrier's change over the displacement field's, and is negative where that bonding outweighs the imperfect screening.", "the_bottom_electrode": {"electron_barrier_with_the_polarisation_pointing_away_less_towards_it_eV": {"r²SCAN+rVV10": -0.55, "PBEsol": -0.51, "LDA": -0.5, "RPBE": -0.52, "TASK": -0.57, "the_methods_agree_in_sign": "yes", "PBEsol_on_a_finer_k-mesh": -0.51, "r²SCAN+rVV10_with_spin": -0.55}, "r²SCAN+rVV10_effective_screening_length_A": -0.021}, "the_top_electrode": {"electron_barrier_with_the_polarisation_pointing_away_less_towards_it_eV": {"r²SCAN+rVV10": -2.2, "PBEsol": -1.85, "LDA": -1.8, "RPBE": -1.93, "TASK": -2.6, "the_methods_agree_in_sign": "yes", "PBEsol_on_a_finer_k-mesh": -1.84, "r²SCAN+rVV10_with_spin": -2.15}, "r²SCAN+rVV10_effective_screening_length_A": -0.084}, "built-in_voltage_as_the_top's_electron_barrier_less_the_bottom's_interpolated_to_no_displacement_field_V": {"r²SCAN+rVV10": -0.59, "PBEsol": -0.54, "LDA": -0.54, "RPBE": -0.55, "TASK": -0.68, "the_methods_agree_in_sign": "yes"}, "mean_of_the_two_electron_barriers_upwards_less_downwards_eV": {"r²SCAN+rVV10": 0.83, "PBEsol": 0.67, "LDA": 0.65, "RPBE": 0.7, "TASK": 1.01, "the_methods_agree_in_sign": "yes"}, "energy_polarised_upwards_less_downwards_J_per_m2": {"r²SCAN+rVV10": 0.08, "PBEsol": 0.33, "LDA": 0.29, "RPBE": 0.19, "the_methods_agree_in_sign": "yes", "PBEsol_on_a_finer_k-mesh": 0.34, "r²SCAN+rVV10_with_spin": 0.12}, "r²SCAN+rVV10_voltage_on_the_top_electrode_that_would_make_both_equally_stable_to_first_order_V": -0.03}, "what_the_change_does": {"about": "These are against the same capacitor with no change. The changed face was searched afresh, so they include any change in its reconstruction or registry, which can outweigh a small change's own effect.", "without_the_change": "It stays polar, with 103% of the bulk's polarisation across its middle.", "polarised_upwards": {"outcome": "It stays polar, with 104% of the bulk's polarisation across its middle.", "shift_of_the_top's_electron_barrier_eV": {"r²SCAN+rVV10": 0.34, "PBEsol": 0.23, "LDA": 0.21, "RPBE": 0.26, "TASK": 0.43, "the_methods_agree_in_sign": "yes"}}, "polarised_downwards": {"outcome": "It stays polar, with 108% of the bulk's polarisation across its middle.", "shift_of_the_top's_electron_barrier_eV": {"r²SCAN+rVV10": -1.49, "PBEsol": -1.27, "LDA": -1.27, "RPBE": -1.32, "TASK": -1.77, "the_methods_agree_in_sign": "yes"}}}, "polarised_upwards": {"outcome": "It stays polar, with 104% of the bulk's polarisation across its middle.", "between_the_outermost_cation_planes_A": 17.86, "barriers_at_the_bottom_and_top_eV": {"HSE06's edges on r²SCAN+rVV10's line-up": {"for_electrons": [1.38, 2.11], "for_holes": [2.91, 2.18]}, "r²SCAN+rVV10": {"for_electrons": [1.04, 1.77], "for_holes": [2.33, 1.6]}, "PBEsol": {"for_electrons": [0.8, 1.4], "for_holes": [2.08, 1.49]}, "LDA": {"for_electrons": [0.76, 1.33], "for_holes": [2.07, 1.51]}, "RPBE": {"for_electrons": [0.9, 1.53], "for_holes": [2.13, 1.5]}, "TASK": {"for_electrons": [1.37, 2.21], "for_holes": [2.65, 1.8]}, "PBEsol_on_a_finer_k-mesh": {"for_electrons": [0.8, 1.39], "for_holes": [2.08, 1.49]}}, "upward_field_in_the_film_MV_per_cm": {"r²SCAN+rVV10": 4.1, "PBEsol": 3.3, "LDA": 3.1, "RPBE": 3.5, "TASK": 4.7}, "r²SCAN+rVV10_in_the_middle": {"upward_polarisation_of_its_structure_at_no_field_uC_per_cm2": 110.2, "upward_displacement_field_uC_per_cm2": 112.2, "strain_across_the_film_percent": 0.6}, "r²SCAN+rVV10_cation_planes_from_the_bottom": {"height_A": [0.0, 2.48, 4.97, 7.47, 9.97, 12.46, 14.93, 17.86], "cations'_offset_above_their_layer's_anions_A": [0.55, 0.52, 0.53, 0.53, 0.53, 0.52, 0.52, 0.41], "that_offset_in_the_bulk_A": [0.5, 0.5, 0.5, 0.5, 0.5, 0.5, 0.5, 0.5], "states_at_the_Fermi_level_per_eV_and_cation": [0.041, 0.0043, 0.00054, 0.0001, 0.00041, 0.0018, 0.012, 0.23], "cations'_mean_Bader_charge_e": [2.18, 2.23, 2.23, 2.22, 2.22, 2.22, 2.15, 1.58]}, "r²SCAN+rVV10_interfaces": {"bottom": {"outermost_cations_to_the_electrode's_first_plane_A": 2.55, "that_plane's_buckling_A": 0.31, "outermost_non-metals'_heights_beyond_those_cations_A": {"N": [0.2, 0.22, 0.37, 0.45, 0.65, 0.68, 0.69, 0.83, 0.87]}, "contacts_from_the_film_to_the_electrode": [{"pair": "N–Mo", "per_nm2": 19.3, "shortest_and_mean_A": [2.06, 2.32]}, {"pair": "Al–Mo", "per_nm2": 13.3, "shortest_and_mean_A": [2.67, 2.91]}, {"pair": "Sc–Mo", "per_nm2": 15.7, "shortest_and_mean_A": [2.75, 3.29]}], "Bader_charge_of_the_electrode's_nearer_half_e_per_nm2": 3.43, "outermost_non-metals'_mean_Bader_charges_e": {"N": -2.01}, "search": "PET-MAD relaxed 192 structures, and DFT tried 4. In J/m² over the chosen one they had 0.00, 0.31, 0.23, 0.30 in r²SCAN+rVV10, roughly, and 0.00, 0.25, 0.29, 0.30 on PET-MAD."}, "top": {"outermost_cations_to_the_electrode's_first_plane_A": 2.96, "that_plane's_buckling_A": 0.22, "outermost_non-metals'_heights_beyond_those_cations_A": {"N": [-1.02, -1.0, -1.0, -0.99, -0.97, -0.97, -0.96, 1.58, 1.61]}, "contacts_from_the_film_to_the_electrode": [{"pair": "N–Mo", "per_nm2": 7.2, "shortest_and_mean_A": [2.09, 2.14]}, {"pair": "Y–Mo", "per_nm2": 42.2, "shortest_and_mean_A": [2.97, 3.56]}], "this_face_has_reacted": "The electrode took 2 of the film's N in each cell, against 9 of its cations in a plane.", "Bader_charge_of_the_electrode's_nearer_half_e_per_nm2": -1.85, "outermost_non-metals'_mean_Bader_charges_e": {"N": -1.82}, "search": "PET-MAD relaxed 192 structures, and DFT tried 4. In J/m² over the chosen one they had 0.01, 0.00, 0.03, 0.04 in r²SCAN+rVV10, roughly, and -0.04, 0.00, 0.01, 0.01 on PET-MAD."}}, "r²SCAN+rVV10_structure": {"formula": "Sc21N72Al42Y9Mo60", "cell_A": [[5.636, 0.0, 0.0], [-2.818, 14.715, 0.0], [0.338, 5.416, 32.231]], "only_these_atoms_are_printed": "those from 0.7 Å inside the outermost cations' planes to 3.7 Å outside", "atoms_x_y_z_A": "Mo -0.57 10.33 -2.72; Mo 4.42 0.41 -2.66; Mo 1.80 7.62 -2.64; Mo 3.83 5.19 -2.60; Mo 0.68 12.57 -2.58; Mo 0.01 2.68 -2.55; Mo 1.67 0.15 -2.52; Mo 2.66 2.80 -2.51; Mo -1.15 7.85 -2.50; Mo 0.75 5.29 -2.49; Mo -2.34 12.55 -2.46; Mo 2.27 9.93 -2.41; N -0.94 11.64 -0.87; N 4.39 1.86 -0.83; N 1.86 12.94 -0.69; N 1.52 3.02 -0.68; N 1.66 6.66 -0.65; N -1.06 8.00 -0.45; N -0.94 4.93 -0.37; N 2.09 9.84 -0.22; N -0.87 14.68 -0.20; Sc -0.02 9.77 -0.08; Sc 5.53 0.08 -0.06; Sc 2.60 4.86 -0.04; Al 0.04 13.06 0.00; Al 2.68 1.65 0.01; Al 2.79 8.09 0.03; Al 2.90 11.50 0.03; Al -0.20 3.26 0.05; Al -0.08 6.55 0.08; Y 1.88 0.06 17.58; Y -0.87 4.89 17.67; Y -0.95 11.40 17.84; Y -1.02 8.23 17.90; Y 4.63 1.62 17.91; Y 1.76 9.77 17.91; Y 1.85 6.51 17.92; Y 1.88 13.04 17.97; Y 1.89 3.27 18.05; N -0.14 9.83 19.44; N 0.78 4.90 19.47; Mo 2.87 0.84 20.72; Mo -0.76 5.78 20.72; Mo -1.74 10.55 20.73; Mo -0.89 13.11 20.75; Mo 0.15 0.86 20.79; Mo 0.18 8.22 20.82; Mo 1.09 10.74 20.86; Mo 3.77 3.19 20.86; Mo 0.92 3.32 20.87; Mo 2.12 5.72 20.87; Mo 2.88 8.13 20.88; Mo 2.02 13.10 20.93"}}, "polarised_downwards": {"outcome": "It stays polar, with 108% of the bulk's polarisation across its middle.", "between_the_outermost_cation_planes_A": 17.67, "barriers_at_the_bottom_and_top_eV": {"HSE06's edges on r²SCAN+rVV10's line-up": {"for_electrons": [1.92, -0.1], "for_holes": [2.39, 4.41]}, "r²SCAN+rVV10": {"for_electrons": [1.59, -0.44], "for_holes": [1.81, 3.83]}, "PBEsol": {"for_electrons": [1.31, -0.45], "for_holes": [1.6, 3.36]}, "LDA": {"for_electrons": [1.26, -0.48], "for_holes": [1.6, 3.34]}, "RPBE": {"for_electrons": [1.42, -0.4], "for_holes": [1.63, 3.45]}, "TASK": {"for_electrons": [1.94, -0.39], "for_holes": [2.1, 4.43]}, "PBEsol_on_a_finer_k-mesh": {"for_electrons": [1.31, -0.45], "for_holes": [1.6, 3.36]}, "r²SCAN+rVV10_with_spin": {"for_electrons": [1.59, -0.38], "for_holes": [1.81, 3.78]}}, "upward_field_in_the_film_MV_per_cm": {"r²SCAN+rVV10": -11.4, "PBEsol": -10.0, "LDA": -9.8, "RPBE": -10.3, "TASK": -13.1}, "r²SCAN+rVV10_in_the_middle": {"upward_polarisation_of_its_structure_at_no_field_uC_per_cm2": -115.2, "upward_displacement_field_uC_per_cm2": -121.0, "strain_across_the_film_percent": 1.0}, "r²SCAN+rVV10_cation_planes_from_the_bottom": {"height_A": [0.0, 2.53, 5.04, 7.55, 10.06, 12.55, 15.05, 17.67], "cations'_offset_above_their_layer's_anions_A": [-0.59, -0.55, -0.56, -0.56, -0.55, -0.55, -0.67, -1.24], "that_offset_in_the_bulk_A": [-0.5, -0.5, -0.5, -0.5, -0.5, -0.5, -0.5, -0.5], "states_at_the_Fermi_level_per_eV_and_cation": [0.057, 0.012, 0.0015, 0.00054, 0.0022, 0.013, 0.1, 0.58], "cations'_mean_Bader_charge_e": [2.01, 2.22, 2.22, 2.22, 2.23, 2.22, 2.17, 1.63]}, "r²SCAN+rVV10_interfaces": {"bottom": {"outermost_cations_to_the_electrode's_first_plane_A": 2.59, "that_plane's_buckling_A": 0.42, "outermost_non-metals'_heights_beyond_those_cations_A": {"N": [-0.67, -0.65, -0.64, -0.62, -0.62, -0.6, -0.59, -0.51, -0.37]}, "contacts_from_the_film_to_the_electrode": [{"pair": "Al–Mo", "per_nm2": 15.7, "shortest_and_mean_A": [2.74, 2.94]}, {"pair": "Sc–Mo", "per_nm2": 15.7, "shortest_and_mean_A": [2.77, 3.42]}], "Bader_charge_of_the_electrode's_nearer_half_e_per_nm2": -3.33, "outermost_non-metals'_mean_Bader_charges_e": {"N": -2.22}, "search": "PET-MAD relaxed 192 structures, and DFT tried 4. In J/m² over the chosen one they had 0.00, 0.04, 0.25, 0.27 in r²SCAN+rVV10, roughly, and 0.00, 0.20, 0.25, 0.26 on PET-MAD."}, "top": {"outermost_cations_to_the_electrode's_first_plane_A": 2.88, "that_plane's_buckling_A": 0.48, "outermost_non-metals'_heights_beyond_those_cations_A": {"N": [0.83, 0.86, 1.08, 1.28, 1.32, 1.38, 1.45, 1.45, 1.46]}, "contacts_from_the_film_to_the_electrode": [{"pair": "N–Mo", "per_nm2": 25.3, "shortest_and_mean_A": [1.97, 2.17]}, {"pair": "Y–Mo", "per_nm2": 42.2, "shortest_and_mean_A": [2.98, 3.52]}], "the_film_is_reconstructed_here": "Its outermost cations lie up to 1.8 Å from the bulk's sites.", "Bader_charge_of_the_electrode's_nearer_half_e_per_nm2": 5.94, "outermost_non-metals'_mean_Bader_charges_e": {"N": -1.6}, "search": "PET-MAD relaxed 192 structures, and DFT tried 4. In J/m² over the chosen one they had 0.00, 0.08, 0.15, 0.04 in r²SCAN+rVV10, roughly, and 0.00, 0.14, 0.19, 0.59 on PET-MAD."}}, "r²SCAN+rVV10_structure": {"formula": "Y9N72Sc21Al42Mo60", "cell_A": [[5.636, 0.0, 0.0], [-2.818, 14.715, 0.0], [1.556, -0.017, 32.009]], "only_these_atoms_are_printed": "those from 0.7 Å inside the outermost cations' planes to 3.7 Å outside", "atoms_x_y_z_A": "Mo -1.46 9.84 -2.75; Mo 3.28 0.03 -2.73; Mo -0.50 4.89 -2.66; Mo 4.26 2.41 -2.63; Mo 3.20 7.46 -2.62; Mo 1.46 2.46 -2.61; Mo 0.37 7.32 -2.57; Mo -0.47 12.30 -2.56; Mo 2.32 12.19 -2.54; Mo 2.40 4.89 -2.54; Mo 1.31 9.78 -2.53; Mo 0.45 0.03 -2.33; Al -1.84 13.02 -0.06; Al 3.85 6.56 -0.03; Al 3.74 3.28 -0.02; Al 0.95 1.71 -0.02; Al 1.01 11.44 -0.01; Sc 3.69 0.03 0.01; Sc -1.82 9.84 0.03; Al 1.06 8.18 0.03; Sc 0.90 4.88 0.06; N 0.19 0.00 0.37; N 2.98 4.94 0.51; N -0.06 12.91 0.59; N 0.25 9.81 0.60; N 2.85 8.05 0.62; N 0.00 6.70 0.62; N 2.78 11.60 0.64; N 2.73 1.82 0.65; N -0.11 3.12 0.67; Y -0.84 8.20 17.55; Y 2.01 6.55 17.56; Y -0.90 5.10 17.56; Y -1.17 14.68 17.58; Y 2.00 9.73 17.63; Y 1.62 12.96 17.71; Y -1.11 11.50 17.75; Y 1.64 3.24 17.75; Y 4.41 1.88 17.95; N 5.28 0.03 18.50; N 0.08 9.91 18.53; N 2.79 4.82 18.75; N 2.41 1.48 18.95; N 0.33 6.68 18.99; N 3.09 8.16 19.05; N 2.62 11.45 19.12; N -0.19 3.69 19.12; N -0.31 13.15 19.13; Mo 1.13 4.95 20.28; Mo 3.84 4.75 20.48; Mo -0.96 7.29 20.49; Mo 0.05 9.81 20.50; Mo 5.01 0.04 20.52; Mo 1.82 7.44 20.54; Mo 2.94 9.83 20.55; Mo 1.11 12.26 20.56; Mo -0.73 14.71 20.60; Mo -1.72 12.29 20.62; Mo 2.93 2.41 20.75; Mo 0.12 2.47 20.76"}}, "notes_on_the_results": {"doubts": ["With the film polarised upwards, the top face reacted in the search and isn't abrupt, as the electrode took 2 of the film's N in each cell, against 9 of its cations in a plane.", "With the film polarised downwards, in r²SCAN+rVV10 a band edge at a face is past the Fermi level, so carriers have spilled into the film. ", "Spin moves one of its differences of energy by 0.21 eV a cell (by 52%), as is shown beside it."]}, "run_times": ["r²SCAN+rVV10 relaxation of the film's bulk crystal in VASP (12 atoms): 1,844 s on 32 vCPUs (AMD EPYC).", "r²SCAN+rVV10, PBEsol, LDA, RPBE, TASK band edges of the film's bulk crystal in VASP (12 atoms): 82 s on 32 vCPUs (Intel Xeon).", "HSE06 band edges of the film's bulk crystal in VASP (12 atoms): 927 s on 32 vCPUs (AMD EPYC).", "r²SCAN+rVV10 Berry phases and PBEsol optical permittivity of the film's bulk crystal in VASP (12 atoms): 672 s on 32 vCPUs (AMD EPYC).", "r²SCAN+rVV10 relaxation of an electrode's bulk crystal in VASP (2 atoms): 164 s on 16 vCPUs (AMD EPYC).", "search for an interface's structure with the learned potential PET-MAD, 4 runs (132 atoms): 501 to 781 s each on 32 vCPUs (AMD EPYC, Intel Xeon).", "first relaxation of a capacitor with the learned potential PET-MAD, 18 runs (168 to 204 atoms): 15 to 44 s each on 8 vCPUs (AMD EPYC, Intel Xeon).", "r²SCAN+rVV10 relaxation of a capacitor in VASP, with steps from PET-MAD, 21 runs (168 to 204 atoms): 1,731 to 9,213 s each on 32 vCPUs (AMD EPYC, Intel Xeon).", "r²SCAN+rVV10 single point of a capacitor in VASP, with Bader charges by critic2, 3 runs (204 atoms): 1,316 to 2,432 s each on 32 vCPUs (AMD EPYC).", "PBEsol, LDA, RPBE single points of a capacitor in VASP, 3 runs (204 atoms): 1,801 to 2,003 s each on 32 vCPUs (Intel Xeon).", "PBEsol single point of a capacitor in VASP, 3 runs (204 atoms): 1,101 to 1,325 s each on 32 vCPUs (Intel Xeon).", "r²SCAN+rVV10 single point of a capacitor with spin in VASP, 3 runs (204 atoms): 2,960 to 14,794 s each on 32 vCPUs (AMD EPYC, Intel Xeon).", "TASK single point of a capacitor in VASP, 3 runs (204 atoms): 1,775 to 3,376 s each on 32 vCPUs (AMD EPYC, Intel Xeon).", "r²SCAN+rVV10 band edges and Berry phase of a crystal that repeats the film's middle in VASP, 3 runs (12 atoms): 85 to 150 s each on 32 vCPUs (AMD EPYC, Intel Xeon)."]}